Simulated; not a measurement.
{"formula": "Sc2In", "space_group": "P6_3/mmc", "property": "magnetic ground state among collinear orders", "method": {"name": "r²SCAN", "program": "dft", "known_error": "On metals with no moment on V to Ni or in an f shell in our tests, it told rightly whether a magnet has a net moment or is an antiferromagnet in 4 of 7, gave moments to 7 of 18 that have no magnetic order, and made weak magnets' moments several times too large. Its competing phases and elements may have used one too. Put on one zero, their energies agreed within 0.13 meV per atom in nine of ten, but about one magnetic run in fifty ended in another state."}, "notes": ["The moments are spins alone, and a site's is that within a sphere whose radius is about 0.4 of its atom's shortest bond.", "A label such as Sc1 counts that element's sites, in the structure's order.", "The polarisation is averaged over about 0.1 eV.", "r²SCAN can give a metal moments that are too large, or that the real one lacks, and can choose the wrong order."], "caution": "Some of these results are doubtful; see the notes after them.", "structure": {"cell": {"a": 5.034, "c": 6.296}, "sites": [["Sc", "2a", 0, 0, 0], ["Sc", "2c", "1/3", "2/3", 0.25], ["In", "2d", "1/3", "2/3", 0.75]], "relaxed_in": "r²SCAN", "starting_structure": "a calculated one from the Materials Project"}, "values": {"magnetic_order": "ferromagnetic", "kind_of_order_is_decided_in_this_method": false, "net_moment_μB_per_formula_unit": 0.94, "magnetisation_T": 0.16, "site_moments_μB": {"Sc1": 0.42, "Sc2": 0.23, "In": -0.05}, "spin_polarisation_at_fermi_level_percent": 81, "list_of_orders": [{"order": "parallel spins", "energy_meV_per_magnetic_atom": 0}, {"order": "spins opposed in none of the Sc1–Sc1 pairs at 3.15 Å, none of the Sc1–Sc2 pairs at 3.30 Å and 1/3 of the Sc1–Sc1 pairs at 5.03 Å (0.4 μB on only 3/4 of the Sc)", "energy_meV_per_magnetic_atom": 3.5}, {"order": "spins opposed in none of the Sc1–Sc1 pairs at 3.15 Å and 2/3 at 5.03 Å (0.4 μB on only half of the Sc)", "energy_meV_per_magnetic_atom": 11.5}, {"order": "spins opposed in all of the Sc1–Sc1 pairs at 3.15 Å and none at 5.03 Å (0.2 μB on only half of the Sc)", "energy_meV_per_magnetic_atom": 28}]}, "ground_state": {"method": "r²SCAN", "program": "dft", "energy_above_hull_meV_per_atom": 0}, "notes_on_the_results": {"notes": ["By their coarse meshes of k-points, the list's energies can be several meV off.", "The magnetic order is undecided, since the lowest states are too close to rank with confidence. One of them has opposed spins and no net moment, and the values are for another.", "This is the lowest state found from 11 collinear starts. The list's distances and energies, per Sc, are from rougher runs with fewer k-points, on the structure relaxed from parallel spins. With the two compared states relaxed and with the full k-points, the best other state (spins opposed in none of the Sc1–Sc1 pairs at 3.15 Å, 1/6 of Sc1–Sc2 at 3.30 Å and 1/3 of Sc1–Sc1 at 5.03 Å) lies 0.8 meV per Sc higher. The list leaves out the state without moments, which lies at +29."]}}